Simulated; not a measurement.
{"formula": "SmN", "space_group": "Fm-3m", "property": "elastic stiffness", "method": {"name": "r²SCAN, from the stresses under strains of about 1% with the atoms relaxed, at 0 K", "program": "our DFT code", "known_error": "In our tests of r²SCAN on semiconductors and insulators without moments, the bulk modulus was typically 6% from the measured one (167 crystals), and the shear modulus 4%, mostly too high (57)."}, "notes": ["The constants are the independent ones, in Voigt's notation.", "The first three moduli are a polycrystal's, as Hill's means of Reuss's and Voigt's bounds, and they give the sound speeds and the Debye temperature. The hydrostatic bulk modulus is a single crystal's, in the limit of zero pressure. The minimum conductivity is Cahill's estimate of what vibrations alone would carry in the same solid fully disordered, at high temperature, and isn't the crystal's.", "An elastically stable crystal can still have unstable vibrations.", "With 4f held in the core, any softening from those electrons' order or their response to a strain is left out. In our tests on 19 such crystals of trivalent lanthanides, eight of them elements, the bulk modulus was typically 4% from the measured one.", "The remaining notes are on the crystal's structure and ground state.", "Sm is calculated as trivalent, with its 4f electrons held in the core, so their moment and levels are left out. Its PAW file is pslibrary's, regenerated with an added f projector that was set by agreement with VASP.", "Sm's empty 4f level may really lie below the conduction band, and narrow the gap."], "caution": "The crystal's structure or ground state is in some doubt; see the notes after the results.", "structure": {"cell": {"a": 5.054}, "sites": [["Sm", "4a", 0, 0, 0], ["N", "4b", 0.5, 0.5, 0.5]], "relaxed_in": "r²SCAN", "starting_structure": "a measured one from the Crystallography Open Database"}, "values": {"bulk_modulus_GPa": 158, "shear_modulus_GPa": 114, "young_modulus_GPa": 275, "poisson_ratio": 0.21, "elastically_stable": true, "elastic_constants_GPa": {"C11": 319, "C12": 77.0, "C44": 109}, "density_g_per_cm3": 8.46, "hydrostatic_bulk_modulus_GPa": 158, "bulk_modulus_bounds_GPa": [158, 158], "shear_modulus_bounds_GPa": [114, 114], "universal_anisotropy_index": 0.01, "bulk_over_shear_modulus": 1.39, "young_moduli_along_x_y_z_GPa": [289, 289, 289], "linear_compressibilities_along_x_y_z_per_TPa": [2.11, 2.11, 2.11], "longitudinal_sound_speed_km_per_s": 6.05, "transverse_sound_speed_km_per_s": 3.67, "mean_sound_speed_km_per_s": 4.05, "debye_temperature_K": 477, "minimum_lattice_thermal_conductivity_W_per_m_K": 1.2}, "measured": ["Measured: density 8.5 g/cm³ (cubic, theoretical (fully dense) density).", "Measured: density 8.495 g/cm³ (NaCl type).", "Measured: density 8.5 g/cm³."], "ground_state": {"method": "r²SCAN", "program": "our DFT code", "energy_above_hull_meV_per_atom": 0, "magnetic_order_without_4f_moments": "none"}, "notes_on_the_results": {"notes": ["The remaining notes are on the crystal's structure and ground state.", "In r²SCAN, a gap as narrow as this crystal's is often half the real one, or less."]}, "run_times": {"this_property": ["Our DFT code, r²SCAN relaxation in a fixed cell for the elastic constants, 2 runs (2 atoms, 23×23×23 k-mesh, 1 step): 9 to 10 s each on 16 vCPUs (AMD EPYC)."]}}